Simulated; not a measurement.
{"formula": "C12H17IO3", "space_group": "P2_1", "property": "electric field gradients and quadrupole couplings", "method": {"name": "r²SCAN+rVV10", "program": "dft", "known_error": "In our tests on 74 crystals, 83 quadrupole couplings of various elements lay typically 10% from the measured ones, and within 25% four times in five, though small ones can be far off."}, "notes": ["The gradients are for atoms at rest. Vzz is the tensor's principal value of largest size. A coupling is the size of eQVzz/h, for the isotope's tabulated quadrupole moment Q (Stone, IAEA, INDC(NDS)-0833, 2021). A site's number counts its element's sites in the structure's order.", "Spin–orbit coupling is left out, which can move the gradients at and beside I. In our tests it moved some heavy elements' by next to nothing, and Bi's in Bi₂Se₃ by over half.", "Our tests had no ²H. Where water or a CH₃, NH₃ or NH₄ group turns, a measured coupling is an average, and can be far smaller.", "The remaining notes are on the crystal's structure and ground state.", "In a crystal of molecules, the gap in r²SCAN+rVV10 was typically 35 to 45% narrower than by G₀W₀ in our tests."], "caution": "Some of these results are doubtful; see the notes after them.", "structure": {"cell": {"a": 6.546, "b": 9.115, "c": 11.131, "beta": 106.97}, "sites": [["C", "2a", -0.0073, 0.0022, 0.2499], ["C", "2a", 0.0575, 0.3491, 0.803], ["C", "2a", 0.1778, 0.9893, 0.6896], ["C", "2a", 0.1779, 0.9051, 0.4727], ["C", "2a", 0.197, 0.5761, 0.7234], ["C", "2a", 0.1935, 1, 0.3616], ["C", "2a", 0.2772, 0.9802, 0.8121], ["C", "2a", 0.294, 0.1476, 0.5373], ["C", "2a", 0.2926, 0.9944, 0.5907], ["C", "2a", 0.3693, 0.521, 0.2274], ["C", "2a", 0.4696, 0.4497, 0.3539], ["C", "2a", 0.486, 0.4773, 0.1327], ["H", "2a", 0.0043, 0.9908, 0.6556], ["H", "2a", 0.0114, 0.8885, 0.4696], ["H", "2a", 0.1072, 0.2813, 0.7355], ["H", "2a", 0.0799, 0.7977, 0.1774], ["H", "2a", 0.1629, 0.6897, 0.6939], ["H", "2a", 0.1899, 0.3514, 0.8893], ["H", "2a", 0.1818, 0.9721, 0.877], ["H", "2a", 0.2016, 0.4883, 0.1943], ["H", "2a", 0.2405, 0.5158, 0.6496], ["H", "2a", 0.25, 0.7974, 0.4707], ["H", "2a", 0.3351, 0.5742, 0.8069], ["H", "2a", 0.3308, 0.9677, 0.3308], ["H", "2a", 0.3522, 0.4081, 0.4939], ["H", "2a", 0.3748, 0.6401, 0.2396], ["H", "2a", 0.4382, 0.3661, 0.097], ["H", "2a", 0.4385, 0.5491, 0.0503], ["H", "2a", 0.4665, 0.33, 0.3424], ["O", "2a", 0.2364, 0.1474, 0.4123], ["O", "2a", 0.3444, 0.2615, 0.5954], ["O", "2a", 0.3532, 0.4911, 0.4383], ["I", "2a", 0.0742, 0.1368, 0.1022]], "relaxed_in": "r²SCAN+rVV10", "starting_structure": "a measured one from the Crystallography Open Database"}, "values": {"sites": {"C1": {"Vzz_1e21_V_per_m2": 4.23, "asymmetry": 0.15}, "C2": {"Vzz_1e21_V_per_m2": 1.17, "asymmetry": 0.27}, "C3": {"Vzz_1e21_V_per_m2": -2.22, "asymmetry": 0.8}, "C4": {"Vzz_1e21_V_per_m2": 1.12, "asymmetry": 0.93}, "C5": {"Vzz_1e21_V_per_m2": 1.2, "asymmetry": 0.32}, "C6": {"Vzz_1e21_V_per_m2": 4.56, "asymmetry": 0.26}, "C7": {"Vzz_1e21_V_per_m2": 3.15, "asymmetry": 0.44}, "C8": {"Vzz_1e21_V_per_m2": -3.89, "asymmetry": 0.97}, "C9": {"Vzz_1e21_V_per_m2": 0.96, "asymmetry": 0.57}, "C10": {"Vzz_1e21_V_per_m2": -0.65, "asymmetry": 0.4}, "C11": {"Vzz_1e21_V_per_m2": 3.24, "asymmetry": 0.54}, "C12": {"Vzz_1e21_V_per_m2": 0.35, "asymmetry": 0.77}, "H1": {"Vzz_1e21_V_per_m2": 2.68, "asymmetry": 0.09, "isotope": "2H", "quadrupole_coupling_size_MHz": 0.185, "highest_NQR_line_MHz": 0.143}, "H2": {"Vzz_1e21_V_per_m2": 2.71, "asymmetry": 0.03, "isotope": "2H", "quadrupole_coupling_size_MHz": 0.188, "highest_NQR_line_MHz": 0.142}, "H3": {"Vzz_1e21_V_per_m2": 2.71, "asymmetry": 0.04, "isotope": "2H", "quadrupole_coupling_size_MHz": 0.187, "highest_NQR_line_MHz": 0.142}, "H4": {"Vzz_1e21_V_per_m2": 2.79, "asymmetry": 0.04, "isotope": "2H", "quadrupole_coupling_size_MHz": 0.193, "highest_NQR_line_MHz": 0.147}, "H5": {"Vzz_1e21_V_per_m2": 2.78, "asymmetry": 0.03, "isotope": "2H", "quadrupole_coupling_size_MHz": 0.192, "highest_NQR_line_MHz": 0.146}, "H6": {"Vzz_1e21_V_per_m2": 2.81, "asymmetry": 0.04, "isotope": "2H", "quadrupole_coupling_size_MHz": 0.195, "highest_NQR_line_MHz": 0.148}, "H7": {"Vzz_1e21_V_per_m2": 2.82, "asymmetry": 0.06, "isotope": "2H", "quadrupole_coupling_size_MHz": 0.195, "highest_NQR_line_MHz": 0.149}, "H8": {"Vzz_1e21_V_per_m2": 2.77, "asymmetry": 0.02, "isotope": "2H", "quadrupole_coupling_size_MHz": 0.191, "highest_NQR_line_MHz": 0.144}, "H9": {"Vzz_1e21_V_per_m2": 2.77, "asymmetry": 0.04, "isotope": "2H", "quadrupole_coupling_size_MHz": 0.192, "highest_NQR_line_MHz": 0.146}, "H10": {"Vzz_1e21_V_per_m2": 2.69, "asymmetry": 0.02, "isotope": "2H", "quadrupole_coupling_size_MHz": 0.186, "highest_NQR_line_MHz": 0.14}, "H11": {"Vzz_1e21_V_per_m2": 2.8, "asymmetry": 0.04, "isotope": "2H", "quadrupole_coupling_size_MHz": 0.194, "highest_NQR_line_MHz": 0.147}, "H12": {"Vzz_1e21_V_per_m2": 2.62, "asymmetry": 0.05, "isotope": "2H", "quadrupole_coupling_size_MHz": 0.181, "highest_NQR_line_MHz": 0.138}, "H13": {"Vzz_1e21_V_per_m2": 3.41, "asymmetry": 0.17, "isotope": "2H", "quadrupole_coupling_size_MHz": 0.236, "highest_NQR_line_MHz": 0.186}, "H14": {"Vzz_1e21_V_per_m2": 2.73, "asymmetry": 0.02, "isotope": "2H", "quadrupole_coupling_size_MHz": 0.189, "highest_NQR_line_MHz": 0.143}, "H15": {"Vzz_1e21_V_per_m2": 2.69, "asymmetry": 0.02, "isotope": "2H", "quadrupole_coupling_size_MHz": 0.186, "highest_NQR_line_MHz": 0.14}, "H16": {"Vzz_1e21_V_per_m2": 2.74, "asymmetry": 0.02, "isotope": "2H", "quadrupole_coupling_size_MHz": 0.189, "highest_NQR_line_MHz": 0.143}, "H17": {"Vzz_1e21_V_per_m2": 2.56, "asymmetry": 0.05, "isotope": "2H", "quadrupole_coupling_size_MHz": 0.177, "highest_NQR_line_MHz": 0.135}, "O1": {"Vzz_1e21_V_per_m2": 14.3, "asymmetry": 0.4, "isotope": "17O", "quadrupole_coupling_size_MHz": 8.85, "highest_NQR_line_MHz": 2.58}, "O2": {"Vzz_1e21_V_per_m2": -13.3, "asymmetry": 0.2, "isotope": "17O", "quadrupole_coupling_size_MHz": 8.25, "highest_NQR_line_MHz": 2.46}, "O3": {"Vzz_1e21_V_per_m2": -16.0, "asymmetry": 0.97, "isotope": "17O", "quadrupole_coupling_size_MHz": 9.91, "highest_NQR_line_MHz": 2.64}, "I": {"Vzz_1e21_V_per_m2": 96.0, "asymmetry": 0.05, "Vzz_axis": "towards a neighbouring C", "isotope": "127I", "quadrupole_coupling_size_MHz": 1597, "highest_NQR_line_MHz": 479}}}, "ground_state": {"method": "r²SCAN+rVV10", "program": "dft", "energy_above_hull_meV_per_atom": 152, "magnetic_order": "none"}, "notes_on_the_results": {"notes": ["Among the atoms of I, Vzz lies along 2 different directions.", "By Löwdin's projections, I's p orbital along the axis of Vzz holds 1.20 electrons, and the two across it 1.96 each on average. These counts move charge from anions to cations, so they compare only between sites with like neighbours, and to about 0.03 electron. In our tests such counts followed large changes of a gradient, but not always those of about 10%.", "Where the asymmetry is near 1, Vzz's sign and axis say little."]}, "run_times": {"this_property": ["r²SCAN+rVV10 single point with electric field gradients (66 atoms, 60 k-points): 19 s on 16 vCPUs (AMD EPYC).", "r²SCAN+rVV10 single point (66 atoms, 60 k-points): 40 s on 16 vCPUs (AMD EPYC).", "Together these used 16 vCPU-minutes."]}}